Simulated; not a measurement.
{"formula": "BaSrAuP", "space_group": "F-43m", "property": "electronic permittivity and Born charges", "method": {"name": "HSE06 perturbation theory, with the ions held, on the structure from r²SCAN+rVV10", "program": "dft", "known_error": "In our tests of HSE06 on 19 crystals without moments, the electronic permittivity was typically 2% from the measured one, and at worst 35% too low."}, "notes": ["The indices and the reflectance, at normal incidence, hold well below the gap and above the vibrations, and the polarisability is by Clausius and Mossotti's relation.", "The structure's stability wasn't tested in HSE06.", "The values leave out spin–orbit coupling."], "caution": "Some of these results are doubtful; see the notes after them.", "values": {"electronic_permittivity": 14.9, "refractive_index": 3.86, "principal_refractive_indices": [3.865, 3.865, 3.865], "birefringence": 0.0, "reflectance_below_the_gap": 0.347, "electronic_polarisability_Å3_per_formula_unit": 22.0, "electronic_permittivity_tensor": [[14.9, 0, 0], [0, 14.9, 0], [0, 0, 14.9]], "born_charges_e": [{"site": "Ba", "mean": 2.71}, {"site": "Sr", "mean": 2.72}, {"site": "Au", "mean": -0.62}, {"site": "P", "mean": -4.82}]}, "structure": {"cell": {"a": 7.657}, "sites": [["Ba", "4a", 0, 0, 0], ["Sr", "4b", 0.5, 0.5, 0.5], ["Au", "4c", 0.25, 0.25, 0.25], ["P", "4d", 0.75, 0.75, 0.75]], "relaxed_in": "r²SCAN+rVV10", "starting_structure": "a calculated one from the Alexandria database"}, "ground_state": {"method": "r²SCAN+rVV10", "program": "dft", "energy_above_hull_meV_per_atom": 67, "magnetic_order": "none"}, "notes_on_the_results": {"notes": ["Where the gap without exact exchange is narrow or closed, as it is here, HSE06's electronic permittivity can be far off.", "The remaining notes are on the crystal's structure and ground state.", "At its size, the gap in r²SCAN+rVV10 is typically 20 to 40% too narrow, by our tests, and can be under half the real one."]}, "run_times": {"this_property": ["HSE06 single point (4 atoms, 4×4×4 k-mesh): 6 s on 16 vCPUs (AMD EPYC).", "HSE06 DFPT permittivity and Born charges with their ground state (4 atoms, 4×4×4 k-mesh, 12×12×12 k-mesh for the field's response in a reduced basis, 14×14×14 k-mesh for the sum of the electric susceptibility, 3×3×3 k-mesh for the exact exchange in that response): 3.9 min on 16 vCPUs (Intel Xeon).", "Together these used 64 vCPU-minutes."]}}